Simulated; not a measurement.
{"formula": "Sn5(BF4)F9", "space_group": "P2_1/c", "property": "point defect", "of": {"defect": "In on Sn's site", "site": ["Sn", "4e", 0.3791, 0.16, 0.9984]}, "method": {"name": "HSE06 supercell at one k-point, with the atoms held where r²SCAN+rVV10 left them after a search in PBEsol, and corrected for its size", "program": "VASP 6.6.1, with our DFT code for the band gap and the permittivities, and pydefect 0.10.1 for the correction"}, "notes": ["Charges from +1 to −1 were calculated, in a supercell of 152 atoms whose images lie 13.8 Å apart. There, at one mean-value k-point, away from Γ, VASP relaxed eleven defect structures with PBEsol, and then, with r²SCAN+rVV10, the best at each charge that the defect held. A relaxation stops, often at its first step in the second functional, once it is predicted to gain under 4 meV more in the first or 8 meV in the second, and that gain is counted. One that runs out of steps may have up to 50 meV left. The size correction (after Kumagai and Oba) uses a static permittivity of 10.8 to 17.4 by axis. Of three sites it is on the one that is lowest at a charge of −1, by 0.09 and 0.17 eV in PBEsol. Its other charges were started only there, and on another site its levels may differ. Of the five sites that Sn has, only three were calculated.", "Only the nearest neighbours are listed, so longer bonds may be left out.", "The remaining notes are on the crystal's structure and ground state.", "The gap of a halide in r²SCAN+rVV10 is typically 25 to 35% too narrow, by our tests."], "caution": "Some of these results are doubtful; see the notes after them.", "values": {"host_band_gap_eV": 4.92, "stable_charges": [1, -1], "transition_levels": [{"charges": "+1/-1", "above_valence_band_eV": 2.05, "below_conduction_band_eV": 2.88}]}, "structure": {"cell": {"a": 13.453, "b": 7.546, "c": 13.801, "beta": 119.36}, "sites": [["Sn", "4e", 0.0517, 0.109, 0.3423], ["Sn", "4e", 0.1251, 0.5961, 0.5054], ["Sn", "4e", 0.2348, 0.084, 0.6811], ["Sn", "4e", 0.2982, 0.6096, 0.8183], ["Sn", "4e", 0.3791, 0.16, 0.9984], ["B", "4e", 0.4237, 0.6989, 0.1328], ["F", "4e", 0.0132, 0.1396, 0.9541], ["F", "4e", 0.078, 0.0908, 0.6834], ["F", "4e", 0.1179, 0.0162, 0.5026], ["F", "4e", 0.1452, 0.6229, 0.8242], ["F", "4e", 0.1934, 0.0307, 0.1639], ["F", "4e", 0.2017, 0.6952, 0.176], ["F", "4e", 0.2266, 0.1545, 0.0014], ["F", "4e", 0.2713, 0.1677, 0.3666], ["F", "4e", 0.3038, 0.5249, 0.3711], ["F", "4e", 0.3645, 0.6373, 0.6088], ["F", "4e", 0.3555, 0.5749, 0.0509], ["F", "4e", 0.445, 0.6388, 0.2362], ["F", "4e", 0.4741, 0.2244, 0.3688]], "relaxed_in": "r²SCAN+rVV10", "starting_structure": "a calculated one from the Materials Project"}, "ground_state": {"method": "r²SCAN+rVV10", "program": "our DFT code", "energy_above_hull_meV_per_atom": 0, "magnetic_order": "none"}, "notes_on_the_results": {"notes": ["VASP then ran HSE06 on three of the defect's structures and on the perfect cell, with the atoms held. Those are the states that were stable in r²SCAN or might become so, and the hybrid hasn't tested any other charge. The valence-band top is the perfect cell's highest level, moved by r²SCAN's step from its k-point to the true top, and the gap of 4.9 eV is HSE06's by our DFT code. These values leave out spin–orbit coupling, which narrows the ground state's gap by 0.03 eV.", "As the Fermi level rises through the gap, the defect's charge goes from +1 to −1. (+1/−1) lies 2.05 eV above the valence-band top and 2.88 eV below the conduction-band bottom. It takes more than one electron at once (negative U), and there the charge 0 lies 0.23 eV higher.", "Counting from the valence-band top, the study from r²SCAN+rVV10's energies, in the same gap, has (+1/−1) at 1.95 eV.", "At a charge of −1, it has 3 F at 2.30 to 2.39 Å, where Sn had 3 F at 2.07 to 2.12 Å. At a charge of +1, it has 7 F at 2.02 to 2.44 Å, where Sn had 3 F at 2.07 to 2.12 Å, and lies 0.3 Å off the site, and 3 F atoms have moved 1.2 to 1.5 Å off their sites.", "HSE06 often makes so wide a gap too narrow, by a few tenths of an eV or, in the widest, by over 2 eV, so levels may lie further from one edge or both than is given, and one just inside the true gap may be missed.", "The remaining notes are on the crystal's structure and ground state.", "The crystal's relaxation moved far from the starting structure."], "on_the_method": {"known_error": "Twenty donors' levels were 0.13 eV from measured ones on average, but the eight deeper than 0.1 eV were 0.3 off and the worst 1.2."}}, "run_times": {"this_property": ["Our DFT code, r²SCAN single point, 2 runs (76 atoms): 9 s (9 k-points) and 35 s (45 k-points) on 16 vCPUs (AMD EPYC).", "Our DFT code, r²SCAN single point with band energies, 4 runs (76 atoms): from 26 s (24 k-points, bands at 4 k-points) to 70 s (9 k-points, bands at 52 k-points) on 16 vCPUs (AMD EPYC), summing to 3.1 min.", "Our DFT code, HSE06 single point with band energies (76 atoms, 9 k-points, bands at 3 k-points): 11 min on 32 vCPUs (AMD EPYC).", "Our DFT code, r²SCAN DFPT Γ-point phonons, permittivity and Born charges with their ground state (76 atoms, 9 k-points, further k-points of its own for the field's response): 6.0 min on 16 vCPUs (AMD EPYC).", "pydefect, finite-size charge corrections, 13 runs: 2 to 3 s each on 4 vCPUs, summing to 30 s.", "Its runs, timed or not, include those on the perfect crystal, and the semilocal search for the defect's structures."]}}